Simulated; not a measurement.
{"formula": "Fe5O3F7", "space_group": "C2", "property": "effective masses", "method": {"name": "r²SCAN+U without spin–orbit coupling or phonons, as the bare bands' conductivity masses, averaged over each edge's carriers at 300 K", "program": "The DFT code and BoltzTraP2 26.3.1"}, "notes": ["A carrier's mass is the harmonic mean over directions.", "The distance to the next band is the least at one k-point, among the states within 0.1 eV of the edge.", "A density-of-states mass is that of one band with both spins which would hold as many carriers.", "The moments are held in their order, which a real crystal may have lost at 300 K. Another order, even of nearly the same energy, can halve or double a heavy mass.", "Values are capped at 50 mₑ. A heavier mass is only rough, and the interpolation's noise can make it far too light.", "These masses can depend strongly on the U, and with the same U two codes differed by a quarter in one of our tests. Real carriers in such a crystal may hop as small polarons, which are left out.", "Coordinates of k are in the reciprocal axes of the conventional cell.", "The remaining notes are on the crystal's structure and ground state.", "In our tests on five chlorides and bromides, the gap in r²SCAN with a U was up to 1.5 eV too narrow. We have tested no fluoride, whose gap may be several eV too narrow.", "r²SCAN+U can choose the wrong magnetic order, or give one to a crystal that really has none."], "caution": "Some of these results are doubtful; see the notes after them.", "values": {"electron_mass_mₑ": "over 50", "electron_masses_by_direction_mₑ": {"along b": "over 50", "along a": "over 50", "along c": "over 50"}, "electron_density_of_states_mass_mₑ": 20, "effective_density_of_conduction_states_at_300_K_per_cm3": 2.2e+21, "conduction_bottom_at": "zone-boundary point k = (0, 1, 0.5)", "distance_to_the_next_conduction_band_of_its_spin_eV": 0.01, "distance_to_the_conduction_bottom_of_the_other_spin_eV": 0.26, "hole_mass_mₑ": "over 50", "hole_masses_by_direction_mₑ": {"normal to the ab plane": "over 50", "along a": "over 50", "along b": "over 50"}, "hole_density_of_states_mass_mₑ": 12, "effective_density_of_valence_states_at_300_K_per_cm3": 9.9e+20, "valence_top_at": "zone-boundary point k = (0, 1, 0)", "distance_to_the_next_valence_band_of_its_spin_eV": 0.08, "distance_to_the_valence_top_of_the_other_spin_eV": 0.21}, "structure": {"cell": {"a": 6.592, "b": 6.731, "c": 15.509, "beta": 90.25}, "sites": [["Fe", "2a", 0, 0, 0], ["Fe", "2b", 0, 0.526, 0.5], ["Fe", "4c", 0.0014, 0.0028, 0.8005], ["Fe", "4c", 0.0011, 0.976, 0.394], ["Fe", "4c", 0.0358, 0.5087, 0.6937], ["Fe", "4c", 0.0366, 0.4998, 0.1014], ["O", "4c", 0.0061, 0.6874, 0.5999], ["O", "4c", 0.173, 0.0008, 0.9007], ["O", "4c", 0.1889, 1.0003, 0.2901], ["F", "2a", 0, 0.2955, 0], ["F", "2a", 0, 0.7048, 0], ["F", "4c", 0.0048, 0.3015, 0.7941], ["F", "4c", 0.0045, 0.7014, 0.7955], ["F", "4c", 0.0073, 0.2972, 0.5993], ["F", "4c", 0.203, 0.9912, 0.501], ["F", "4c", 0.2148, 0.001, 0.0991], ["F", "4c", 0.2204, 0.9984, 0.71]], "relaxed_in": "r²SCAN+U (U = 2.5 eV on Fe)", "starting_structure": "a calculated one from the Materials Project"}, "ground_state": {"method": "r²SCAN+U", "program": "dft", "energy_above_hull_meV_per_atom": 43, "magnetic_order": "ferrimagnetic"}, "notes_on_the_results": {"notes": ["The conduction band comes within 0.02 eV of its bottom at the zone-boundary point k = (0, 1, 0) too.", "Electrons, whose edge lies at the zone-boundary point k = (0, 1, 0.5): 53 mₑ along b, 100 along a and 6500 along c, with a harmonic mean of 100. Their band comes within 0.02 eV of that edge at the zone-boundary point k = (0, 1, 0), where the gap counts as direct. Their density-of-states mass, that of one band with both spins which would hold as many carriers as all their valleys do, is 20.0 mₑ. At the edge's own wavevector, the next band of its spin lies 0.05 eV higher. Among the states within 0.1 eV of the edge, that vertical distance falls to about 0.01 eV. The other spin's edge lies about 0.26 eV higher.", "Holes, whose edge lies at the zone-boundary point k = (0, 1, 0): 53 mₑ normal to the ab plane, 76 along a and 170 along b, with a harmonic mean of 79. Their density-of-states mass, that of one band with both spins which would hold as many carriers as all their valleys do, is 11.6 mₑ. At the edge's own wavevector, the next band of its spin lies 0.10 eV lower. Among the states within 0.1 eV of the edge, that vertical distance falls to about 0.08 eV. The other spin's edge lies about 0.21 eV lower."], "on_the_method": {"known_error": "We have no test on magnets or on bands as narrow as its electrons' and holes', whose masses depend strongly on the functional and the U, and whose real carriers often hop as small polarons."}}, "run_times": {"this_property": ["r²SCAN+U single point with band energies, 5 runs (30 atoms, 120 k-points, spin-polarised): from 52 s (bands at 28 k-points) to 4.3 min (bands at 320 k-points) on 16 vCPUs, summing to 12 min.", "BoltzTraP2, band interpolation and Boltzmann transport (30 atoms, 20 bands, 44 irreducible k-points): 7 s on 4 vCPUs (AMD EPYC).", "Together these used 3.1 vCPU-hours."]}}